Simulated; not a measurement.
{"formula": "YPS4", "space_group": "I4_1/acd", "property": "point defect", "of": {"defect": "As on S's site", "site": ["S", "32g", 0.0882, 0.1133, 0.0034]}, "method": {"name": "HSE06 supercell at one k-point, with the atoms held where r²SCAN left them after a search in PBEsol, and corrected for its size", "program": "VASP 6.6.1, with our DFT code for the band gap and the permittivities, and pydefect 0.10.1 for the correction"}, "notes": ["Only the nearest neighbours are listed, so longer bonds may be left out.", "The remaining notes are on the crystal's structure and ground state.", "The gap in r²SCAN is typically 20 to 30% too narrow, by our tests."], "caution": "Some of these results are doubtful; see the notes after them.", "values": {"host_band_gap_eV": 3.21, "stable_charges": [3, 1, -1], "transition_levels": [{"charges": "+3/+1", "above_valence_band_eV": 0.22, "below_conduction_band_eV": 2.99}, {"charges": "+1/-1", "above_valence_band_eV": 1.72, "below_conduction_band_eV": 1.49}]}, "structure": {"origin_choice": 2, "cell": {"a": 10.74, "c": 19.095}, "sites": [["Y", "8a", 0, 0.25, 0.375], ["Y", "8b", 0, 0.25, 0.125], ["P", "16e", 0.0377, 0, 0.25], ["S", "32g", 0.0661, 0.0043, 0.8391], ["S", "32g", 0.0882, 0.1133, 0.0034]], "relaxed_in": "r²SCAN", "starting_structure": "a measured one from the Crystallography Open Database"}, "ground_state": {"method": "r²SCAN", "program": "our DFT code", "energy_above_hull_meV_per_atom": 0, "magnetic_order": "none"}, "notes_on_the_results": {"notes": ["Charges from +3 to −1 were calculated, in a supercell of 48 atoms whose images lie 10.7 Å apart. There, at one mean-value k-point, away from Γ, VASP relaxed 17 defect structures with PBEsol, and then, with r²SCAN, the best at each charge that the defect held. A relaxation stops, often at its first step in the second functional, once it is predicted to gain under 4 meV more in the first or 8 meV in the second, and that gain is counted. One that runs out of steps may have up to 50 meV left. The size correction (after Kumagai and Oba) uses a static permittivity of 10.3 to 11.8 by axis. Of two sites it is on the one that is lowest at a charge of −1, by 0.12 eV in PBEsol. Its other charges were started only there, and on another site its levels may differ.", "VASP then ran HSE06 on five of the defect's structures and on the perfect cell, with the atoms held. Those are the states that were stable in r²SCAN or might become so, and the hybrid hasn't tested any other charge. The valence-band top is the perfect cell's highest level, moved by r²SCAN's step from its k-point to the true top, and the gap of 3.2 eV is HSE06's by our DFT code.", "As the Fermi level rises through the gap, the defect's charge goes from +3 to +1, then −1. (+3/+1) lies 0.22 eV above the valence-band top and 2.99 eV below the conduction-band bottom. It takes more than one electron at once (negative U), and there the charge +2 lies 0.15 eV higher. (+1/−1) lies 1.72 eV above the valence-band top and 1.49 eV below the conduction-band bottom. It takes more than one electron at once (negative U), and there the charge 0 lies 0.18 eV higher.", "Counting from the valence-band top, the study from r²SCAN's energies, in the same gap, has (+3/+1) at 0.29 eV; (+1/−1) at 1.66 eV.", "At a charge of −1, it has 1 P at 2.19 Å and 2 Y at 2.89 to 2.96 Å, where S had 1 P at 2.04 Å and 2 Y at 2.91 to 3.01 Å. At a charge of +1, it has 1 P at 2.36 Å, 1 S at 2.39 Å and 2 Y at 2.97 Å, where S had 1 P at 2.04 Å and 2 Y at 2.91 to 3.01 Å, and lies 0.6 Å off the site. At a charge of +3, it has 2 S at 2.33 to 2.39 Å and 1 P at 2.57 Å, where S had 1 P at 2.04 Å and 1 Y at 2.91 Å (of which 1 Y is now 4.28 Å away), and lies 1.4 Å off the site, and one S atom has moved 1.0 Å towards the defect's site.", "That near the valence-band top, and at so high a charge, (+3/+1) may not lie in the gap at all, given the error of the correction for the cell's size.", "In the study in r²SCAN, the last hole at a charge of +3 is bound hardly more deeply, if at all, than one that traps itself in the perfect crystal, which gains 0.20 eV with its self-interaction avoided. So it may belong or pass to the host, and that charge may not be stable. HSE06 often makes so wide a gap too narrow, by a few tenths of an eV or, in the widest, by over 2 eV, so levels may lie further from one edge or both than is given, and one just inside the true gap may be missed.", "The remaining notes are on the crystal's structure and ground state.", "Only estimates put some other structures of this formula higher, so one may still be lower. They rest on stored DFT results in our DFT code's r²SCAN+rVV10, shifted by a fit to the scale of our DFT code's r²SCAN. Only the shift depends on structures that a learned potential relaxed."], "on_the_method": {"known_error": "Only two deep acceptors' levels were checked, which were 0.06 and 0.13 eV deeper than measured."}}, "run_times": {"this_property": ["Our DFT code, r²SCAN single point (48 atoms, 16 k-points): 24 s on 4 vCPUs (Intel Xeon).", "Our DFT code, HSE06 single point with band energies (48 atoms, 2×2×2 k-mesh, bands at 2 k-points): 3.5 min on 32 vCPUs (Intel Xeon).", "Our DFT code, r²SCAN single point with band energies (48 atoms, 16 k-points, bands at 4 k-points): 15 s on 16 vCPUs (Intel Xeon).", "Our DFT code, r²SCAN DFPT Γ-point phonons, permittivity and Born charges with their ground state (48 atoms, 16 k-points, further k-points of its own for the field's response): 2.5 min on 16 vCPUs (AMD EPYC).", "pydefect, finite-size charge corrections, 22 runs: 1 to 3 s each on 4 vCPUs (AMD EPYC), summing to 52 s.", "Its runs, timed or not, include those on the perfect crystal, and the semilocal search for the defect's structures."]}}